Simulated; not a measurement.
{"formula": "Sr2Cu3ZnSn4", "space_group": "P-4m2", "property": "Bader charges", "method": {"name": "r²SCAN, with Bader's analysis of the density", "program": "our DFT code", "known_error": "In our tests on over 100 crystals, our DFT code's and VASP's mean charges of an element differed by 0.01 e in the median, and by about 0.3 e at most, in perchlorates, where our DFT code's match a calculation with all the electrons."}, "notes": ["Sites are numbered by element in the order of the structure's list, and are given only where an element's atoms differ by 0.05 e or more.", "A Bader charge is not an oxidation state: in a salt it's usually smaller, and in an alloy it also counts how the atoms share the space.", "Our own script averages the atoms' charges, and gives any maximum of the density on a bond between two like atoms of a non-metal or metalloid to those atoms.", "Electrons between the atoms, as in an electride, count as an atom's unless the density has a maximum there.", "The values leave out spin–orbit coupling."], "values": {"mean_charges_e": {"Sr": 1.39, "Cu": -0.41, "Zn": -0.07, "Sn": -0.37}, "charges_of_unlike_sites_e": {"Cu1": -0.3, "Cu2": -0.47, "Sn1": -0.2, "Sn2": -0.19, "Sn3": -0.54}, "mean_basin_volumes_Å3": {"Sr": 19.6, "Cu": 18.7, "Zn": 18.4, "Sn": 27.8}}, "structure": {"cell": {"a": 4.51, "c": 11.065}, "sites": [["Sr", "2g", 0, 0.5, 0.2457], ["Cu", "1a", 0, 0, 0], ["Cu", "2g", 0, 0.5, 0.6331], ["Zn", "1b", 0.5, 0.5, 0], ["Sn", "1c", 0.5, 0.5, 0.5], ["Sn", "1d", 0, 0, 0.5], ["Sn", "2g", 0, 0.5, 0.8674]], "relaxed_in": "r²SCAN", "starting_structure": "a calculated one from the Alexandria database"}, "ground_state": {"method": "r²SCAN", "program": "our DFT code", "energy_above_hull_meV_per_atom": 22, "magnetic_order": "none"}, "run_times": {"this_property": ["Our DFT code, r²SCAN single point with Bader charges (10 atoms, 384 k-points): 42 s on 4 vCPUs (AMD EPYC)."]}}